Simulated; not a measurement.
{"formula": "LiInSiO4", "space_group": "Pnma", "property": "Bader charges", "method": {"name": "r²SCAN, with Bader's analysis of the density", "program": "our DFT code", "known_error": "In our tests on over 100 crystals, our DFT code's and VASP's mean charges of an element differed by 0.01 e in the median, and by about 0.3 e at most, in perchlorates, where our DFT code's match a calculation with all the electrons."}, "notes": ["Sites are numbered by element in the order of the structure's list, and are given only where an element's atoms differ by 0.05 e or more.", "A Bader charge is not an oxidation state: in a salt it's usually smaller, and in an alloy it also counts how the atoms share the space.", "Our own script averages the atoms' charges, and gives any maximum of the density on a bond between two like atoms of a non-metal or metalloid to those atoms.", "The remaining notes are on the crystal's structure and ground state.", "The gap in r²SCAN is typically 20 to 30% too narrow, by our tests."], "structure": {"cell": {"a": 10.493, "b": 6.073, "c": 4.846}, "sites": [["Li", "4a", 0, 0, 0], ["In", "4c", 0.2246, 0.25, 0.4768], ["Si", "4c", 0.4119, 0.25, 0.922], ["O", "4c", 0.0543, 0.25, 0.7079], ["O", "4c", 0.4031, 0.25, 0.2531], ["O", "8d", 0.1626, 0.5414, 0.2703]], "relaxed_in": "r²SCAN", "starting_structure": "a measured one from the Crystallography Open Database"}, "values": {"mean_charges_e": {"Li": 0.91, "In": 2.05, "Si": 3.3, "O": -1.56}, "charges_of_unlike_sites_e": {"O1": -1.58, "O2": -1.6, "O3": -1.54}, "mean_basin_volumes_Å3": {"Li": 3.1, "In": 11.7, "Si": 2.8, "O": 14.9}}, "ground_state": {"method": "r²SCAN", "program": "our DFT code", "energy_above_hull_meV_per_atom": 0, "magnetic_order": "none"}, "run_times": {"this_property": ["Our DFT code, r²SCAN single point with Bader charges (28 atoms, 120 k-points): 13 s on 16 vCPUs (AMD EPYC)."]}}